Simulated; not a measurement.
{"formula": "Sr2Pd3Au4", "space_group": "Fmmm", "property": "Bader charges", "method": {"name": "r²SCAN, with Bader's analysis of the density", "program": "our DFT code", "known_error": "In our tests on over 100 crystals, our DFT code's and VASP's mean charges of an element differed by 0.01 e in the median, and by about 0.3 e at most, in perchlorates, where our DFT code's match a calculation with all the electrons."}, "notes": ["A Bader charge is not an oxidation state: in a salt it's usually smaller, and in an alloy it also counts how the atoms share the space.", "Our own script averages the atoms' charges, and gives any maximum of the density on a bond between two like atoms of a non-metal or metalloid to those atoms.", "Electrons between the atoms, as in an electride, count as an atom's unless the density has a maximum there.", "The values leave out spin–orbit coupling."], "structure": {"cell": {"a": 5.527, "b": 9.529, "c": 13.846}, "sites": [["Sr", "8i", 0, 0, 0.3688], ["Pd", "4a", 0, 0, 0], ["Pd", "8e", 0.25, 0.25, 0], ["Au", "16m", 0, 0.1682, 0.1668]], "relaxed_in": "r²SCAN", "starting_structure": "a calculated one from the Alexandria database"}, "values": {"mean_charges_e": {"Sr": 1.42, "Pd": -0.3, "Au": -0.49}, "mean_basin_volumes_Å3": {"Sr": 17.1, "Pd": 18.5, "Au": 23.2}}, "ground_state": {"method": "r²SCAN", "program": "our DFT code", "energy_above_hull_meV_per_atom": 15, "magnetic_order": "none"}, "run_times": {"this_property": ["Our DFT code, r²SCAN single point with Bader charges (9 atoms, 504 k-points): 34 s on 4 vCPUs (AMD EPYC)."]}}